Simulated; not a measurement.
{"material": "amorphous SiO₂/largely crystalline HfO₂ with an oxide layer of 50% B and 50% P", "family": "dipole layers between amorphous silica and largely crystalline hafnia", "design": {"dopant": "P", "codopant": "B", "share": 50}, "added_cations_1e14_per_cm2": {"B": 3.63, "P": 3.63}, "method": "Learned potentials made this structure. NEP89 quenched the two films, and PET-MAD relaxed them, and then, with every mass set to 25 u, melted the middle of the stack at 5000 K, held it at 3200 K for 4.5 ps, cooled it to 1400 K in 9 ps and then to 100 K, and relaxed it. r²SCAN at 500 eV (PAW, Γ point, dipole correction) then relaxed it for up to 12 steps, towards 0.12 eV/Å. Atoms tagged 0 stayed where the potentials put them, and those tagged 2 moved as one body. The undoped stacks' and crystalline oxides' values were calculated beforehand in the DFT code, with the same PAW files. A threshold shift is the vacuum step of a blank, which is the same stack with a layer of HfO₂, less this stack's. In trials with P alone, no chain of bonds joined the silica to the hafnia in 3 of 16 cells. The shift of such a cell is that of two separate faces with the oxide between them, and not of a bonded gate stack.", "check_against_measurements": "This method missed its check: for six elements, differences between mean shifts were 0.32 V off, where 0.25 was allowed and predicting no change gives 0.44. That supports a large change's direction, and not its size. The other quantities are unchecked. No measured shift was compared for B. No measured shift was compared for P.", "limits": "There is no silicon channel, gate metal or fixed charge, and the layer was put at the interface by hand. The potentials have no explicit long-range electrostatics. PET-MAD's energies favour large dipoles more than r²SCAN's do, so it probably exaggerates differences between layers. The slab's free faces can set its gap. The melt's height is fixed by an assumed volume for each oxide, which the added thickness mostly repeats.", "note": "This is one small glass. Its step scatters from glass to glass by 0.6 to 1.2 V, depending on the layer, so only the mean of many is a prediction. A state's shares are as the DFT code divides it among the atoms, and another division would give other shares.", "zero_of_the_shifts": "The blank only adds HfO₂ to HfO₂, which should shift nothing, yet its vacuum step lies 0.26 ± 0.05 V from that of the stack with no layer, for an unknown cause. So the zero of these shifts is unsure by about that much, and those from the blank were mostly more negative than the measured ones.", "threshold_shift_of_all_cells_V": {"mean": -0.343, "standard_error": 0.113, "cells": 126, "mean_from_the_stack_with_no_layer": -0.078}, "r2SCAN": {"vacuum_step_hafnia_less_silica_eV": -0.908, "slab_gap_eV": 4.242, "highest_filled_state_shares": {"Si": 0.0, "O": 0.94, "Hf": 0.06, "B": 0.0, "P": 0.0}, "lowest_empty_state_shares": {"Si": 0.0, "O": 0.39, "Hf": 0.61, "B": 0.0, "P": 0.0}, "threshold_shift_V": -1.174, "largest_force_left_eV_per_angstrom": 0.066, "dopants": {"B": {"effective_coordination_number": 2.92, "oxygen_bond_angstrom": 1.369, "share_of_its_oxygens_on_Si": 0.17, "share_of_its_oxygens_on_Hf": 0.58}, "P": {"effective_coordination_number": 3.9, "oxygen_bond_angstrom": 1.535, "share_of_its_oxygens_on_Si": 0.13, "share_of_its_oxygens_on_Hf": 0.53}}, "Si_O_Si_bridges": 46, "oxygens_on_one_Si": 4, "O_O_bonds": 0}, "structure_from_the_learned_potentials": {"cell_angstrom": [10.5, 10.5, 30.0], "elements": "Si Si Si O O Si O Si O O O O O Si O Si O Si O O O Si O O Si O O O O O Si Si Si O Si Si O Si O O O O Si O Si O O O O O Si Si O O O Si Si O O O Si O O Si O O O O O O O O Hf O O O Hf O O O O O O O O O O O Hf Hf O O O O Hf O Hf Hf Hf Hf Hf O O O O Hf O Hf O Hf Hf O O O O Hf O O Hf O Hf Hf Hf O O Hf Hf O Hf Hf O O O O Hf O O O O O O O O O B O O O O O O O B B O P O O O P P O O B O O P O", "tags": "100000100111101010100010000011111100110000011010001111111110111101101000122212212212222111111221112121211212122211211122211221112212212111221221111111111111111111111111", "positions_angstrom": [[4.593, 7.372, 11.822], [4.351, 6.326, 9.073], [2.448, 8.462, 8.224], [2.838, 4.144, 6.384], [7.627, 9.33, 5.526], [5.653, 1.527, 7.973], [4.804, 1.011, 9.29], [7.677, 0.293, 6.221], [6.146, 0.677, 6.654], [3.482, 3.087, 15.102], [0.029, 6.538, 10.648], [3.938, 6.509, 10.635], [3.644, 7.446, 13.169], [7.079, 5.138, 6.326], [8.68, 7.262, 12.425], [1.261, 4.443, 6.634], [2.213, 1.897, 8.951], [0.442, 7.311, 6.575], [4.754, 9.037, 11.866], [1.574, 8.473, 6.841], [0.241, 3.421, 5.833], [9.214, 2.897, 6.149], [9.084, 4.69, 11.802], [8.537, 1.519, 5.49], [8.112, 7.9, 6.156], [5.745, 7.101, 8.915], [7.882, 7.853, 7.777], [10.353, 6.924, 8.025], [0.148, 3.035, 10.315], [9.275, 10.169, 12.17], [0.08, 7.655, 9.478], [8.734, 9.928, 10.658], [9.092, 6.197, 11.304], [2.53, 3.985, 10.526], [7.291, 6.694, 8.766], [4.309, 4.074, 7.062], [7.14, 8.937, 13.61], [7.29, 8.107, 12.253], [3.362, 9.729, 8.572], [4.557, 2.524, 7.375], [8.149, 4.062, 5.765], [8.451, 0.153, 7.638], [8.473, 1.536, 8.507], [9.612, 8.904, 9.786], [3.216, 0.632, 9.445], [7.405, 5.312, 7.918], [1.528, 8.321, 9.529], [3.285, 7.091, 8.138], [7.002, 2.208, 8.577], [9.685, 7.836, 5.722], [4.132, 9.019, 13.415], [10.153, 3.501, 11.799], [8.021, 6.407, 10.124], [4.783, 5.236, 15.087], [9.36, 2.312, 12.513], [9.751, 0.88, 13.091], [2.345, 0.684, 12.454], [8.766, 0.909, 9.982], [0.856, 0.742, 13.103], [4.376, 4.826, 8.497], [2.51, 3.696, 12.132], [6.139, 6.944, 12.076], [2.934, 2.176, 12.445], [1.49, 3.324, 9.427], [0.984, 4.418, 8.254], [2.583, 0.221, 10.904], [3.086, 10.223, 13.52], [9.368, 2.627, 7.747], [7.356, 9.114, 10.956], [7.318, 6.586, 5.592], [1.026, 5.926, 5.996], [5.529, 4.662, 6.137], [1.503, 9.73, 20.43], [3.804, 6.396, 22.688], [6.291, 1.15, 24.447], [3.804, 9.896, 22.689], [6.337, 2.959, 20.337], [6.333, 6.396, 22.49], [1.086, 6.392, 22.511], [5.054, 4.566, 20.864], [6.29, 4.648, 24.444], [3.491, 1.142, 24.508], [4.958, 1.334, 20.708], [8.731, 8.144, 24.51], [1.045, 4.643, 24.467], [6.291, 8.153, 24.44], [9.06, 2.889, 22.695], [5.759, 9.48, 17.733], [7.767, 8.523, 17.643], [6.14, 6.434, 20.366], [5.16, 8.117, 20.755], [2.553, 1.163, 20.857], [9.362, 9.812, 16.364], [6.333, 9.903, 22.486], [2.342, 6.393, 24.09], [8.192, 10.03, 18.858], [3.892, 4.429, 19.066], [1.059, 9.519, 16.769], [10.178, 1.141, 22.99], [9.456, 0.966, 19.012], [7.584, 9.894, 24.075], [2.516, 7.911, 20.12], [1.087, 9.894, 22.509], [7.5, 4.751, 20.298], [2.347, 4.664, 20.394], [2.342, 2.892, 24.09], [2.734, 2.691, 18.654], [10.175, 4.641, 22.993], [10.333, 4.645, 20.851], [7.583, 6.394, 24.077], [2.342, 9.893, 24.091], [9.06, 9.892, 22.693], [7.238, 7.186, 18.922], [4.847, 0.979, 16.816], [6.335, 2.892, 22.487], [1.387, 2.824, 20.37], [3.376, 4.862, 17.119], [5.421, 3.26, 18.639], [7.583, 2.89, 24.076], [3.491, 8.143, 24.506], [4.922, 4.646, 22.971], [3.222, 2.03, 16.794], [9.126, 4.22, 19.301], [1.088, 2.888, 22.508], [3.806, 2.895, 22.691], [1.203, 6.472, 20.469], [4.162, 8.308, 18.689], [7.068, 0.332, 16.186], [4.921, 8.147, 22.969], [4.923, 1.146, 22.97], [2.519, 8.583, 17.607], [1.047, 8.145, 24.467], [8.729, 4.64, 24.508], [0.067, 2.84, 18.877], [10.176, 8.144, 22.992], [8.121, 2.417, 19.597], [10.476, 1.076, 20.823], [0.097, 8.153, 20.85], [1.047, 1.145, 24.467], [8.733, 1.14, 24.509], [3.558, 10.172, 19.527], [9.061, 6.393, 22.698], [3.49, 4.645, 24.505], [1.866, 0.749, 16.315], [6.44, 8.648, 14.76], [4.498, 7.125, 16.726], [8.937, 0.903, 14.538], [9.731, 7.662, 17.478], [1.071, 8.141, 15.276], [8.986, 5.207, 17.484], [4.549, 6.32, 19.079], [0.586, 10.187, 18.694], [3.779, 0.756, 20.312], [1.361, 6.879, 15.508], [0.985, 3.957, 12.627], [10.136, 6.206, 17.382], [0.528, 5.876, 18.602], [5.693, 3.249, 13.8], [7.045, 8.105, 15.818], [3.828, 5.95, 16.122], [8.605, 0.603, 16.017], [5.098, 9.049, 14.716], [2.579, 6.291, 15.265], [5.837, 0.097, 16.952], [0.43, 5.964, 16.077], [3.586, 4.531, 13.033], [4.464, 3.901, 14.214], [9.05, 1.68, 16.978]]}, "structure_after_r2SCAN": {"cell_angstrom": [10.5, 10.5, 30.0], "elements": "Si Si Si O O Si O Si O O O O O Si O Si O Si O O O Si O O Si O O O O O Si Si Si O Si Si O Si O O O O Si O Si O O O O O Si Si O O O Si Si O O O Si O O Si O O O O O O O O Hf O O O Hf O O O O O O O O O O O Hf Hf O O O O Hf O Hf Hf Hf Hf Hf O O O O Hf O Hf O Hf Hf O O O O Hf O O Hf O Hf Hf Hf O O Hf Hf O Hf Hf O O O O Hf O O O O O O O O O B O O O O O O O B B O P O O O P P O O B O O P O", "tags": "100000100111101010100010000011111100110000011010001111111110111101101000122212212212222111111221112121211212122211211122211221112212212111221221111111111111111111111111", "positions_angstrom": [[4.636, 7.412, 11.824], [4.351, 6.326, 9.073], [2.448, 8.462, 8.224], [2.838, 4.144, 6.384], [7.627, 9.33, 5.526], [5.653, 1.527, 7.973], [4.815, 1.005, 9.288], [7.677, 0.293, 6.221], [6.146, 0.677, 6.654], [3.626, 3.138, 15.033], [0.05, 6.534, 10.638], [3.967, 6.543, 10.643], [3.706, 7.517, 13.181], [7.079, 5.138, 6.326], [8.725, 7.242, 12.427], [1.261, 4.443, 6.634], [2.234, 1.904, 8.943], [0.442, 7.311, 6.575], [4.815, 9.077, 11.84], [1.574, 8.473, 6.841], [0.241, 3.421, 5.833], [9.214, 2.897, 6.149], [9.1, 4.676, 11.763], [8.537, 1.519, 5.49], [8.112, 7.9, 6.156], [5.745, 7.101, 8.915], [7.882, 7.853, 7.777], [10.353, 6.924, 8.025], [0.186, 3.021, 10.312], [9.398, 10.182, 12.156], [0.091, 7.655, 9.476], [8.793, 9.943, 10.67], [9.115, 6.189, 11.289], [2.552, 4.02, 10.493], [7.291, 6.694, 8.766], [4.309, 4.074, 7.062], [7.231, 8.932, 13.626], [7.35, 8.106, 12.269], [3.362, 9.729, 8.572], [4.557, 2.524, 7.375], [8.149, 4.062, 5.765], [8.451, 0.153, 7.638], [8.473, 1.536, 8.507], [9.634, 8.912, 9.769], [3.228, 0.634, 9.441], [7.405, 5.312, 7.918], [1.541, 8.315, 9.532], [3.285, 7.091, 8.138], [7.002, 2.208, 8.577], [9.685, 7.836, 5.722], [4.217, 9.086, 13.399], [10.19, 3.508, 11.786], [8.037, 6.43, 10.12], [4.85, 5.324, 15.012], [9.415, 2.318, 12.507], [9.828, 0.898, 13.093], [2.406, 0.735, 12.451], [8.788, 0.916, 9.977], [0.935, 0.796, 13.138], [4.376, 4.826, 8.497], [2.549, 3.743, 12.101], [6.177, 6.97, 12.084], [2.992, 2.227, 12.407], [1.513, 3.329, 9.418], [0.984, 4.418, 8.254], [2.606, 0.241, 10.907], [3.184, 10.298, 13.507], [9.368, 2.627, 7.747], [7.42, 9.138, 10.994], [7.318, 6.586, 5.592], [1.026, 5.926, 5.996], [5.529, 4.662, 6.137], [1.616, 9.778, 20.41], [3.933, 6.442, 22.674], [6.42, 1.196, 24.433], [3.933, 9.942, 22.676], [6.456, 3.013, 20.322], [6.463, 6.443, 22.476], [1.216, 6.438, 22.497], [5.172, 4.618, 20.844], [6.42, 4.694, 24.43], [3.621, 1.188, 24.494], [5.077, 1.381, 20.695], [8.86, 8.19, 24.496], [1.175, 4.689, 24.453], [6.42, 8.199, 24.426], [9.19, 2.935, 22.682], [5.845, 9.556, 17.738], [7.869, 8.612, 17.643], [6.275, 6.493, 20.351], [5.26, 8.149, 20.75], [2.671, 1.224, 20.833], [9.47, 9.852, 16.349], [6.462, 9.949, 22.472], [2.472, 6.44, 24.077], [8.283, 10.135, 18.833], [4.03, 4.496, 19.039], [1.187, 9.598, 16.764], [10.308, 1.187, 22.976], [9.57, 1.042, 19.009], [7.713, 9.94, 24.061], [2.622, 7.935, 20.075], [1.217, 9.94, 22.496], [7.622, 4.808, 20.281], [2.474, 4.734, 20.347], [2.472, 2.938, 24.076], [2.86, 2.75, 18.633], [10.305, 4.687, 22.979], [10.462, 4.682, 20.845], [7.713, 6.44, 24.063], [2.472, 9.94, 24.077], [9.189, 9.938, 22.68], [7.39, 7.288, 18.946], [4.957, 1.061, 16.798], [6.465, 2.938, 22.474], [1.514, 2.889, 20.348], [3.497, 4.892, 17.077], [5.539, 3.302, 18.626], [7.713, 2.937, 24.062], [3.62, 8.19, 24.493], [5.051, 4.692, 22.957], [3.348, 2.132, 16.764], [9.252, 4.294, 19.284], [1.217, 2.934, 22.494], [3.936, 2.941, 22.678], [1.308, 6.515, 20.458], [4.273, 8.356, 18.682], [7.175, 0.378, 16.198], [5.05, 8.193, 22.955], [5.052, 1.192, 22.956], [2.629, 8.66, 17.596], [1.176, 8.191, 24.454], [8.859, 4.687, 24.494], [0.187, 2.903, 18.863], [10.306, 8.19, 22.979], [8.246, 2.49, 19.592], [10.596, 1.121, 20.806], [0.221, 8.205, 20.835], [1.176, 1.191, 24.454], [8.862, 1.186, 24.495], [3.679, 10.203, 19.539], [9.19, 6.439, 22.684], [3.619, 4.691, 24.492], [2.003, 0.833, 16.321], [6.516, 8.694, 14.776], [4.557, 7.184, 16.674], [9.016, 0.925, 14.532], [9.816, 7.725, 17.482], [1.152, 8.197, 15.284], [9.022, 5.267, 17.455], [4.73, 6.369, 19.017], [0.69, 10.241, 18.677], [3.898, 0.805, 20.304], [1.422, 6.929, 15.511], [1.021, 3.986, 12.603], [10.174, 6.26, 17.371], [0.536, 5.905, 18.613], [5.793, 3.403, 13.659], [7.105, 8.158, 15.845], [3.902, 6.001, 16.075], [8.711, 0.641, 16.02], [5.186, 9.124, 14.698], [2.627, 6.315, 15.252], [5.932, 0.166, 16.954], [0.493, 6.016, 16.085], [3.618, 4.601, 12.982], [4.555, 3.991, 14.132], [9.174, 1.73, 16.952]]}, "run_times": ["melt and quench of 2 cells with the learned potential PET-MAD, 64 runs (168 atoms): 2,124 to 6,098 s each on 4 vCPUs (AMD EPYC, Intel Xeon).", "r²SCAN relaxation, 128 runs (168 atoms): 118 to 1,279 s each on 16 vCPUs (AMD EPYC, Intel Xeon).", "HSE06 single point, 4 runs (168 atoms): 417 to 1,063 s each on 16 vCPUs (AMD EPYC, Intel Xeon)."]}